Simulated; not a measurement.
{"formula": "MnNi9Si2", "space_group": "P4/mmm", "property": "optical response and colour of a metal", "method": {"name": "r²SCAN", "program": "dft", "known_error": "In our tests on 21 metals, its reflectance near 633 nm missed the measured one by 4 percentage points in the median, but by 19 to 28 in copper, TiN and AuAl₂, and in an earlier test by 38 in VN."}, "notes": ["The spectrum is that of independent particles, without local fields or spin–orbit coupling. The free electrons' damping isn't calculated, but taken as 0.1 eV. The transitions between bands are smeared by 0.1 eV, and their lifetimes, which would smooth peaks and dips, are left out.", "A reflectance is a flat surface's at normal incidence, and the colour is that of its mirror reflection in daylight. They and ε are means over polarisations. The film is free-standing and has that mean ε, and the sunlight is AM1.5G. The sphere is far smaller than the wavelength, and a value for a range is a mean over photon energy.", "These are the figures of the magnetic order that is given, and can change much with that order. The plasma energy and colour can be far off if the moments are false.", "The lowest plasmon is taken as the first energy at which ε₁ rises through zero with an ε₂ under 2, or under 5 if that zero is sharp. The strongest peak of energy loss can lie far higher. Over 8 eV ε₁ often grazes zero, so the plasmon can be many eV wide, and another zero could have counted. Its energy hasn't been tested against measurement.", "The remaining notes are on the crystal's structure and ground state.", "r²SCAN can give a metal moments that are too large, or that the real one lacks, and can choose the wrong order."], "structure": {"cell": {"a": 3.5, "c": 10.458}, "sites": [["Mn", "1a", 0, 0, 0], ["Ni", "1c", 0.5, 0.5, 0], ["Ni", "2e", 0, 0.5, 0.5], ["Ni", "2h", 0.5, 0.5, 0.3373], ["Ni", "4i", 0, 0.5, 0.1729], ["Si", "2g", 0, 0, 0.3334]], "relaxed_in": "r²SCAN", "starting_structure": "a calculated one from the Alexandria database"}, "values": {"unscreened_plasma_energy_of_free_electrons_eV": 3.31, "least_unscreened_plasma_energy_over_polarisations_eV": 3.16, "polarisation_of_plasmon_and_onset": "none, as they are those of the mean ε", "lowest_plasmon_eV": 19.02, "interband_onset_eV": null, "reflectance_percent": {"450 nm": 60, "550 nm": 63, "633 nm": 66, "650 nm": 66}, "permittivity_at_633_nm": {"ε1": -9.3, "ε2": 28}, "interband_ε2": {"0.5 eV": 73, "0.75 eV": 69, "1 eV": 52, "1.25 eV": 42, "1.5 eV": 38, "2 eV": 27, "3 eV": 12, "5 eV": 7.4}, "plasmonic_quality_−ε1/ε2_at_633_nm": 0.33, "colour_CIELAB": {"L*": 84, "a*": 0, "b*": 3, "C*": 3}, "sunlight_absorbed_by_an_opaque_piece_percent": 35, "daylight_through_a_10_nm_film_percent": 18, "width_of_hyperbolic_range_eV": 0.0, "absorption_of_a_small_sphere_in_water_um2_per_um3": {"400 to 700 nm": 15, "700 to 1350 nm": 3.5}, "mean_interband_ε2_from_800_to_2500_nm": 55}, "ground_state": {"method": "r²SCAN", "program": "dft", "energy_above_hull_meV_per_atom": 17, "magnetic_order": "ferromagnetic"}, "notes_on_the_results": {"notes": ["The free electrons' plasma energy is 3.31 eV (3.4 across c and 3.2 along c). The mean ε₁ first rises through zero at 0.43 eV, but with an ε₂ of 82 that is too damped to count as a plasmon. The lowest zero that is sharp, or has little loss, is the plasmon at 19.02 eV.", "The mean ε₂ of the transitions between bands is already over 1 at 0.3 eV, the lowest energy that is looked at, so no onset is given. A clear window, in which it stays under 1 just above the plasmon, is looked for only where the plasmon lies under 5 eV.", "At 633 nm, depending on the polarisation, it reflects 65% across c and 67% along c, a contrast of 3 points by the unrounded values.", "The absorption of a small sphere of it in water has no strong, clear peak between 0.5 and 5 eV, but rises to 61 μm² per μm³ by 5 eV. The sphere's plasmon needs ε₁ near −3.5 and a small ε₂.", "From 5.16 eV to 5.65 eV, ε₁ is negative for one polarisation and positive for another, and that is the widest of several such stretches. But to count as hyperbolic it has to be larger in size than ε₂ in both, and no such range is 0.05 eV wide. Within that stretch it comes nearest at 5.40 eV, where ε is 0.99 + 7.3i across c and −1.1 + 6.7i along c."]}, "run_times": {"this_property": ["r²SCAN single point with independent-particle optics (12 atoms, 784 k-points, 196-point k-mesh for the optics, 191 bands, k·p interpolation between the k-points, spin-polarised): 1.8 min on 16 vCPUs (Intel Xeon)."]}}